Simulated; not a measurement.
{"film": "amorphous Ga₂O₃", "defect": "an oxygen vacancy", "method": "Plane-wave PAW DFT in VASP 6.6.1, with the potentials In_d, Ga_d_GW, Zn, O and H, at 450 eV, in a periodic amorphous cell of about 72 metal atoms, made self-consistent at the one k-point (¼, ¼, ¼). Each run begins with a rough one in PBEsol, which in a charged cell gives a BRMIX warning, as it starts from neutral atoms. Every run is a single point at a structure that r²SCAN relaxed in our DFT code, in a cell that a learned potential had quenched. A defect's structure is a minimum from a search about one site. It needn't be the lowest there, nor its charge the stable one. The cell has one defect for about 100 O, and a uniform background cancels any charge. Its O are matched to the perfect film's by the least movement, which also names any vacant site, and a distance from the defect is from the nearest of that site and its H. r²SCAN and LAK are meta-GGAs, and HSE06 is a screened hybrid. A shift is a core electron's binding energy, as XPS sees it, less its element's mean in the perfect cell. An initial-state shift has no hole, and is that of the depth of r²SCAN's 1s level, for the metals too. A shift with the hole comes from the cost in total energy of taking an electron from one atom's O 1s, In 3d, Ga 2p or Zn 2p shell and out of the cell, while the valence electrons relax, without spin, and the atoms and the other core electrons are held. That cost less the 1s level's depth is set against its mean over eight O, or two atoms of that metal, drawn at random from the perfect cell, and the difference is added to the initial-state shift. A defect's cell is aligned with the perfect one on the levels of the half of the atoms that lie furthest from the defect. The atoms described are any hydroxyl's O, the nearest metal to any H on metal and, where electrons are trapped, the nearby metal or pair of metals whose spheres gain most s electrons in r²SCAN. Beside an H, those must also match the metals that hold the electrons in our DFT code. If that leaves no O or no metal, the most changed one is added, which is that within 4 Å whose 1s level the defect moves most, up or down. In, Ga and Zn count as bonded to O within 2.65, 2.35 and 2.5 Å, and to H within 2.45, 2.2 and 2.25, and H to O within 1.3.", "film's_making": "The film is modelled by 8 cubic, periodic and stoichiometric cells of 180 atoms, with no surface and no hydrogen of their own. A learned potential cooled each from a melt, at 10 K/ps from 1,900 to 700 K, at no pressure. r²SCAN relaxed the cells to zero pressure, though a cube keeps a shear stress of about 1 GPa, and aged them: it put a vacancy (neutral, and +2) or a proton at each O, or a hydride beside each metal atom, relaxed, undid that and relaxed again, and kept any form that was over 0.04 eV lower with no O–O or metal–metal bond. A wider search can still find lower ones. A sputtered or ALD film isn't made so, and its structure may differ.", "known_errors": "An initial-state shift can have the wrong sign beside a defect: in our first 450 or so defects, r²SCAN's hole added 0.4 to 1.0 eV at a hydroxyl, and took 0.3 to 1.0 eV from a metal with trapped electrons, 0.2 ± 0.1 from a hydride's metal and 0.1 ± 0.2 from an O beside a vacancy. Beside a charged defect that was alone, with no free carriers, the shifts would be roughly 0.2 eV higher for each positive charge and lower for each negative one, which can be 100% of them, and that isn't added. The few drawn atoms leave the zero of the shifts with a hole unsure by about 0.04 eV, or 8% of a shift of 0.5 eV. In five defects' cells, a cutoff of 600 eV or four k-points moved r²SCAN's shifts by at most 0.01 eV, or 2% of their mean size. Between gases, such shifts were within about 5% of those of PySCF with all electrons, though each metal had only two or three gases. No larger cell was tried, and no second code has repeated a film.", "lab_check": "Against hydroxyls' measured O 1s shifts in eight crystalline hydroxides and oxyhydroxides, r²SCAN's were 14% (0.16 eV) off on average, mostly too small, which passes our bar of 25%. LAK's and HSE06's were 12% off. In amorphous InGaZnO₄, ZnGa₂O₄ and ZnAl₂O₄, seven separations of O 1s from a metal's line, less the same in that metal's own oxide, were 92% (0.23 eV) off in r²SCAN, which misses that bar, though the sources themselves scatter by 0.1 to 0.3 eV. The shifts of metal–metal bonds in GaSe and InSe had the right sign and were 33% too small, but are too few for a test. No shift at a vacancy or a hydride was checked.", "series": "XPS shifts: oxygen vacancies in amorphous Ga₂O₃", "cell": {"name": "cell 1, site 107", "atoms_with_no_defect": "Ga72 O108", "side_Å": 12.95, "film's_density_g/cm³": 5.26}, "charge": "+2", "metals_about_the_vacant_site_in_the_perfect_film": "Ga2", "atoms_within_4_Å_of_the_defect_or_described_below,_by_their_numbers_in_this_cell,_xyz_in_Å": "the vacant site: 0.00 0.00 0.00; O 76: -1.08 -0.80 1.45; Ga 59: 0.60 -0.66 2.28; O 155: 1.73 0.62 1.67; Ga 9: -2.33 0.61 1.30; Ga 44: 1.04 -2.77 -0.12; O 174: 1.30 -2.05 -1.72; O 83: 1.64 -2.02 1.48; O 142: -0.78 -3.08 0.16; O 84: -2.63 1.83 0.00; Ga 41: 3.20 0.04 0.65; O 100: -1.76 -1.72 -2.19; O 103: 3.24 -0.26 -1.10; O 157: 0.28 -0.11 -3.45; Ga 22: -0.07 -1.82 -2.95; O 96: 2.04 2.50 -1.39; Ga 15: -2.00 -2.50 1.73; O 78: -0.68 3.23 1.59; O 99: -1.90 1.11 3.03; Ga 38: -2.32 -2.86 -0.91; O 141: -3.30 -2.02 0.45", "atoms": [{"line": "O 1s of atom 76", "is": "the most changed O within 4 Å", "neighbours_(and_how_many_O_each_metal_has)": "Ga at 1.88 Å (4 O), Ga at 1.89 Å (4 O), Ga at 1.95 Å (5 O)", "from_the_defect_Å": 1.97, "in_the_perfect_film": "Ga at 1.83 Å (5 O), Ga at 1.83 Å (5 O), Ga at 1.95 Å (5 O)", "moved_from_there_Å": 1.45, "initial-state_shift_in_r²SCAN_eV": 0.78, "of_which_the_change_from_the_perfect_film_eV": 1.1, "shift_with_the_hole_eV": {"r²SCAN": 0.71, "LAK": 0.74, "HSE06": 0.76}}, {"line": "Ga 2p of atom 59", "is": "the most changed metal within 4 Å", "neighbours": "O at 1.81, 1.85, 1.88 and 1.89 Å; nearest metal Ga at 3.00 Å", "from_the_defect_Å": 2.45, "in_the_perfect_film": "O at 1.81, 1.83, 1.86, 2.07 and 2.11 Å; nearest metal Ga at 2.79 Å", "moved_from_there_Å": 1.06, "initial-state_shift_in_r²SCAN_eV": 0.77, "of_which_the_change_from_the_perfect_film_eV": 0.77, "shift_with_the_hole_eV": {"r²SCAN": 0.78, "LAK": 0.79, "HSE06": 0.79}}], "other_atoms_within_4_Å": {"columns": "the atom (and its neighbours), its distance from the defect in Å, its initial-state shift in r²SCAN, and the change in that from the perfect film, in eV", "rows": ["O 155 (Ga3) 2.48 0.77 0.73", "Ga 9 (4 O) 2.73 0.59 0.41", "Ga 44 (4 O) 2.96 0.31 0.32", "O 174 (Ga3) 2.98 0.14 0.34", "O 83 (Ga3, was Ga4) 3.00 1.05 0.36", "O 142 (Ga4) 3.18 0.55 0.18", "O 84 (Ga3) 3.20 0.06 -0.23", "Ga 41 (4 O, was 5 O) 3.27 0.29 0.22", "O 100 (Ga3) 3.29 0.26 0.16", "O 103 (Ga3) 3.43 0.08 0.02", "O 157 (Ga3) 3.46 -0.41 0.17", "Ga 22 (4 O) 3.47 -0.26 0.10", "O 96 (Ga3) 3.52 0.54 0.05", "Ga 15 (5 O) 3.63 0.46 0.70", "O 78 (Ga3, was Ga4) 3.66 0.03 -0.17", "O 99 (Ga3) 3.75 0.41 0.55", "Ga 38 (4 O) 3.79 0.24 0.12", "O 141 (Ga3) 3.89 0.29 0.23"]}, "initial-state_shifts_in_r²SCAN_of_the_cell's_107_O": {"mean_change_from_the_perfect_film_of_the_13_within_4_Å_eV": 0.27, "greatest_eV": {"here": 1.05, "at_the_same_sites_in_the_perfect_film": 0.75}, "number_over_+0.8_eV": {"here": 4, "at_the_same_sites_in_the_perfect_film": 0}}, "rough_addition_to_the_shifts_beside_the_defect_if_it_were_alone,_with_no_background_or_free_carriers,_as_a_point_charge_in_the_film's_calculated_static_permittivity_eV": 0.47, "mean_seconds_for_one_hole_on_16_vCPUs,_with_the_last_two_starting_from_r²SCAN's_orbitals": {"the start in PBEsol": 365, "r²SCAN": 430, "LAK": 492, "HSE06": 3470}, "run_times": ["r²SCAN ground state, with core levels and field gradients, in VASP, 2 runs (179 to 180 atoms): 492 to 863 s each on 16 vCPUs (AMD EPYC).", "single points with a core hole in r²SCAN, then LAK, then HSE06, in VASP, 2 runs (179 atoms): 4,673 to 4,847 s each on 16 vCPUs (AMD EPYC).", "LAK ground state, with core levels and field gradients, in VASP (179 atoms): 473 s on 16 vCPUs (AMD EPYC).", "HSE06 ground state, with core levels and field gradients, in VASP (179 atoms): 4,574 s on 16 vCPUs (Intel Xeon)."]}